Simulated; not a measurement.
{"formula": "CuMoO3F2", "space_group": "P2_1/m", "property": "lattice thermal conductivity", "of": {"temperature_K": 600}, "method": {"name": "the phonons' Boltzmann equation with three-phonon, four-phonon and isotope scattering but none by spins, and wave-like tunnelling between branches, on forces from r²SCAN", "program": "The DFT code, phono3py 4.13 and FourPhonon 1.3, with our own scripts for the force constants", "known_error": "In our tests near 300 K, some in PBEsol, crystals that were too anharmonic for this method or had imaginary modes came out at 0.3 to 4 times the measured value."}, "notes": ["The crystal is taken as perfectly ordered, and any mixing of its elements on one kind of site, as in a solid solution, would usually lower the conductivity, and greatly if their masses differ widely.", "The forces are those of the antiferromagnetic state that was calculated, at 0 K. Heat that the spins carry is left out, and so is their scattering of phonons. That scattering would lower the lattice's part, above all where the spins are disordered. In our test at 300 K, MnF₂, MnO and MnTe, and NiO and Fe₂O₃ with a U, came out at 0.7 to 1.4 times their measured conductivities, but Cr₂O₃ at 3.4 times.", "An element's sites are numbered in the order in which the structure lists them.", "Wavevectors q are in the reciprocal axes of the conventional cell.", "The remaining notes are on the crystal's structure and ground state.", "r²SCAN can choose the wrong magnetic order, or give one to a crystal that really has none."], "caution": "Some of these results are doubtful; see the notes after them.", "values": {"conductivity_W_per_m_K": null}, "structure": {"cell": {"a": 3.656, "b": 9.633, "c": 5.223, "beta": 105.74}, "sites": [["Cu", "2a", 0, 0, 0], ["Mo", "2e", 0.2147, 0.25, 0.5277], ["O", "2e", 0.7442, 0.25, 0.6191], ["O", "4f", 0.1247, 0.1106, 0.3097], ["F", "4f", 0.3402, 0.1085, 0.8577]], "relaxed_in": "r²SCAN", "starting_structure": "a calculated one from the Open Quantum Materials Database"}, "ground_state": {"method": "r²SCAN", "program": "dft", "energy_above_hull_meV_per_atom": 0, "magnetic_order": "antiferromagnetic"}, "notes_on_the_results": {"notes": ["The conductivity isn't settled, since at 600 K the calculated widths of its phonons are on average 10.3% of their frequencies, and we trust this perturbation theory only up to 8%. Without four-phonon scattering, whose calculated rates are unsure once they are so high, the mean width would be 6.8%. The fitted force constants give no imaginary phonon.", "The solution itself came to 1.96 W/(m K), as a mean over directions. That and the figures below may be far off, and count as no values. In our tests, crystals that were too anharmonic mostly came out at 0.4 to 0.9 times their measured conductivities, but CuI at 4 times. The force constants were fitted to the forces in 50 randomly displaced supercells, with Born charges found by perturbation theory with PBEsol+U, on the crystal as relaxed in that, with a U of 7 eV on Cu and 4.38 eV on Mo.", "By direction, the solution came to 2.42 W/(m K) along a, 1.49 along b and 2.21 along c, and its principal values are 1.49, 1.72 and 2.67. The lowest lies along b.", "The heat capacity is 3.02 MJ/(m³ K). In displacements as large as classical thermal motion's, the cubic forces are 21% of the harmonic ones. The strongest bonds set that figure, which says little of a loosely held atom. Over all the modes, most of which carry little heat, the phonons' widths are on average 10.3% of their frequencies, and would be 6.8% without four-phonon scattering. Four-phonon collisions make 28% of the scattering of those that carry the heat.", "Half of the heat is carried by phonons below 137 cm⁻¹, and nine tenths below 714, in a spectrum that reaches 1019. Half is carried by free paths of over 1.1 nm, in modes that hold 5.8% of the heat capacity. Half is carried by phonons that are faster than 2.7 km/s, and half by those that live longer than 0.36 ps. These medians follow whichever modes still carry the heat, so more scattering can raise them.", "By frequency, in steps of 100 cm⁻¹ from zero, the shares of the heat are 42, 17, 7, 9, 2, 1, 10 and 7%, with 4% above 800. By branch, counted from the lowest at each wavevector, the first 6 carry 18, 13, 3, 4, 3 and 3%, and the other 36 together 55%.", "These are the 8 modes with the largest shares of the heat on this mesh of 585 wavevectors, each with its number of equivalent wavevectors, its frequency, speed and lifetime, and their joint share: branch 1 at q = (0, 1/5, 1/9), ×4, 20 cm⁻¹, 2.4 km/s, 9.3 ps, 1.2%; branch 1 at q = (0, 0, 1/9), ×2, 19 cm⁻¹, 2.7 km/s, 13 ps, 1.2%; branch 1 at q = (1/13, 1/5, 0), ×4, 27 cm⁻¹, 3.4 km/s, 4.8 ps, 1.2%; branch 2 at q = (0, 1/5, 1/9), ×4, 29 cm⁻¹, 2.7 km/s, 7.2 ps, 1.1%; branch 38 at q = (1/13, 1/5, 0), ×4, 715 cm⁻¹, 27 km/s, 0.11 ps, 1.0%; branch 1 at q = (0, 1/5, 0), ×2, 20 cm⁻¹, 2.8 km/s, 9.5 ps, 0.9%; branch 2 at q = (1/13, 1/5, 0), ×4, 36 cm⁻¹, 3.9 km/s, 2.7 ps, 0.9%; branch 1 at q = (1/13, 0, 0), ×2, 18 cm⁻¹, 2.7 km/s, 9.5 ps, 0.9%. The modes nearest Γ also stand for the longer waves that the mesh misses, so their shares, and those of the lowest frequencies, depend on the mesh. The four-phonon rates are sampled at random, so the lifetime and share of a mode that is scattered mostly that way can be far off.", "It would be 32% higher without four-phonon scattering, the same with one isotope of each element, and 1% lower by relaxation times, which treat every collision as resisting the flow. Tunnelling between modes gives 41% of it, or 0.81 W/(m K), which is left out of the shares of the heat above. Our own correction for the longest sound waves, which phono3py's mesh samples poorly, gives 4% of the conductivity. In grains of 100 nm, whose walls scatter every phonon, it is 1.91 W/(m K), or 97% as much. That includes 0.81 W/(m K) of tunnelling, which was calculated again with the walls' scattering added to the modes' widths. Of the heat in those grains, tunnelling aside, half is carried below 144 cm⁻¹ and nine tenths below 716, and the lowest three branches carry 32%. With tunnelling, the conductivity within such a grain is 2.37 W/(m K) along a, 1.46 along b and 2.14 along c. Tunnelling isn't calculated again for the mean values without four-phonon scattering and with one isotope of each element, but is held at 0.81 W/(m K).", "By the fitted force constants, the lowest optical mode at Γ is 43 cm⁻¹, with 50% of its kinetic energy on O (49% on O2), 34% on F and 16% on Mo; and the lowest mode of the waves that double the cell, at q = (1/2, 0, 0), is 4 cm⁻¹, with 38% of its kinetic energy on O (19% on O2 and 19% on O1), 34% on Cu and 23% on F. Under 40 cm⁻¹ the fit can be off by tens of cm⁻¹, and can hide a weak instability. A mode can be low because its atoms are heavy, so these shares needn't show which atom is held most loosely.", "At 600 K its phonons are strongly damped. Heat then also shifts their frequencies, which is left out, and can change the value by a third or more.", "In its harmonic spectrum, by frozen waves, a mode at Γ or on the zone's boundary is too soft, beside the calculation's noise, to be sure of its frequency or that it's real.", "The remaining notes are on the crystal's structure and ground state.", "Without a U, the gap in r²SCAN of a compound with moments on an open d shell can be several times too narrow."]}, "run_times": {"this_property": ["Drawing of randomly displaced supercells: 2 s on 4 vCPUs (AMD EPYC).", "r²SCAN single point, 54 runs (spin-polarised): from 27 s (84 atoms, 2×2×2 k-mesh) to 4.4 min (140 atoms, 18 k-points) on 16 vCPUs (AMD EPYC), summing to 66 min.", "PBEsol+U single point, 2 runs (28 atoms, 28 k-points, spin-polarised): 18 to 30 s each on 4 vCPUs (AMD EPYC).", "PBEsol+U single point (28 atoms, 108 k-points, spin-polarised): 23 s on 16 vCPUs (AMD EPYC).", "PBEsol+U search for the lowest filling of the orbitals (28 atoms, 8 k-points, spin-polarised, light settings): 49 s on 4 vCPUs (AMD EPYC).", "PBEsol+U relaxation (28 atoms, 28 k-points, spin-polarised, 6 steps): 11 s on 16 vCPUs (AMD EPYC).", "PBEsol+U single point with band energies, 2 runs (28 atoms, 108 k-points, spin-polarised): 29 s (bands at 44 k-points) and 42 s (bands at 88 k-points) on 16 vCPUs (AMD EPYC).", "PBEsol+U DFPT permittivity and Born charges with their ground state (28 atoms, 40 k-points, further k-points of its own for the field's response, spin-polarised): 58 s on 16 vCPUs (AMD EPYC).", "phono3py and FourPhonon, phonon Boltzmann transport with three-phonon scattering and randomly sampled four-phonon processes, after a fit of force constants to given forces (14 atoms, 585 three-phonon q-points): 5.5 min on 16 vCPUs (Intel Xeon).", "Together these used 20 vCPU-hours."]}}